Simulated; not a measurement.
{"formula": "Sc5TiPt6", "space_group": "Immm", "property": "optical response and colour of a metal", "method": {"name": "r²SCAN", "program": "dft", "known_error": "In our tests on 21 metals, its reflectance near 633 nm missed the measured one by 4 percentage points in the median, but by 19 to 28 in copper, TiN and AuAl₂, and in an earlier test by 38 in VN."}, "notes": ["The spectrum is that of independent particles, without local fields or spin–orbit coupling. The free electrons' damping isn't calculated, but taken as 0.1 eV. The transitions between bands are smeared by 0.1 eV, and their lifetimes, which would smooth peaks and dips, are left out.", "A reflectance is a flat surface's at normal incidence, and the colour is that of its mirror reflection in daylight. They and ε are means over polarisations. The film is free-standing and has that mean ε, and the sunlight is AM1.5G. The sphere is far smaller than the wavelength, and a value for a range is a mean over photon energy. The dip is the lowest clear local minimum from 390 to 750 nm, and its place is only rough.", "The lowest plasmon is taken as the first energy at which ε₁ rises through zero with an ε₂ under 2, or under 5 if that zero is sharp. The strongest peak of energy loss can lie far higher. Over 8 eV ε₁ often grazes zero, so the plasmon can be many eV wide, and another zero could have counted. Its energy hasn't been tested against measurement."], "values": {"unscreened_plasma_energy_of_free_electrons_eV": 5.3, "least_unscreened_plasma_energy_over_polarisations_eV": 4.51, "polarisation_of_plasmon_and_onset": "along b", "lowest_plasmon_eV": 12.06, "interband_onset_eV": null, "reflectance_percent": {"450 nm": 20, "550 nm": 53, "633 nm": 61, "650 nm": 62}, "permittivity_at_633_nm": {"ε1": -7.2, "ε2": 9.9}, "dip_in_reflectance": {"wavelength_nm": 450, "reflectance_percent": 20}, "interband_ε2": {"0.5 eV": 51, "0.75 eV": 25, "1 eV": 21, "1.25 eV": 18, "1.5 eV": 13, "2 eV": 9.0, "3 eV": 4.6, "5 eV": 17}, "plasmonic_quality_−ε1/ε2_at_633_nm": 0.73, "colour_CIELAB": {"L*": 77, "a*": 0, "b*": 37, "C*": 37}, "sunlight_absorbed_by_an_opaque_piece_percent": 38, "daylight_through_a_10_nm_film_percent": 51, "width_of_hyperbolic_range_eV": 0.0, "absorption_of_a_small_sphere_in_water_um2_per_um3": {"400 to 700 nm": 27, "700 to 1350 nm": 5.9}, "mean_interband_ε2_from_800_to_2500_nm": 23}, "structure": {"cell": {"a": 4.589, "b": 6.533, "c": 14.001}, "sites": [["Sc", "2a", 0, 0, 0], ["Sc", "4i", 0, 0, 0.328], ["Sc", "4j", 0.5, 0, 0.1656], ["Ti", "2d", 0.5, 0, 0.5], ["Pt", "4h", 0, 0.2307, 0.5], ["Pt", "8l", 0, 0.2613, 0.1542]], "relaxed_in": "r²SCAN", "starting_structure": "a calculated one from the Alexandria database"}, "ground_state": {"method": "r²SCAN", "program": "dft", "energy_above_hull_meV_per_atom": 50, "magnetic_order": "none"}, "notes_on_the_results": {"notes": ["The free electrons' plasma energy is 5.30 eV (5.4 along a, 5.9 along b and 4.5 along c). The plasmon is given for light polarised along b, where the crystal conducts best. That polarisation's ε₁ first rises through zero at 2.57 eV, but with an ε₂ of 4.0 that is too damped to count as a plasmon. With such a loss a zero counts only if its width is under a fifth of its energy, and this one's width is 0.60 eV. The lowest zero that is sharp, or has little loss, is the plasmon at 12.06 eV.", "Up to 8 eV, the mean ε₂ of the transitions between bands has a local peak of 17 at 4.8 eV. For light polarised along b, the ε₂ of the transitions between bands is already over 1 at 0.3 eV, the lowest energy that is looked at, so no onset is given. A clear window, in which it stays under 1 just above the plasmon, is looked for only where the plasmon lies under 5 eV.", "At 633 nm, depending on the polarisation, it reflects 62% along a, 62% along b and 60% along c, a contrast of 2 points.", "Between 0.5 and 5 eV, a small sphere of it in water absorbs with its most prominent peak at 2.40 eV, where its cross-section for each volume is 47 μm² per μm³ and ε is −2.3 + 4.9i for the polarisation that absorbs most. The sphere's plasmon needs ε₁ near −3.5 and a small ε₂."]}, "run_times": {"this_property": ["r²SCAN single point with independent-particle optics (12 atoms, 320 k-points, 160-point k-mesh for the optics, 213 bands, k·p interpolation between the k-points): 4.3 min on 4 vCPUs (Intel Xeon)."]}}